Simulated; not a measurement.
{"formula": "BiSc4N2S", "space_group": "P-6m2", "property": "optical response and colour of a metal", "method": {"name": "r²SCAN", "program": "dft", "known_error": "In our tests on 21 metals, its reflectance near 633 nm missed the measured one by 4 percentage points in the median, but by 19 to 28 in copper, TiN and AuAl₂, and in an earlier test by 38 in VN."}, "notes": ["The spectrum is that of independent particles, without local fields or spin–orbit coupling. The free electrons' damping isn't calculated, but taken as 0.1 eV. The transitions between bands are smeared by 0.1 eV, and their lifetimes, which would smooth peaks and dips, are left out.", "A reflectance is a flat surface's at normal incidence, and the colour is that of its mirror reflection in daylight. They and ε are means over polarisations. The film is free-standing and has that mean ε, and the sunlight is AM1.5G. The sphere is far smaller than the wavelength, and a value for a range is a mean over photon energy. The dip is the lowest clear local minimum from 390 to 750 nm, and its place is only rough.", "The lowest plasmon is taken as the first energy at which ε₁ rises through zero with an ε₂ under 2, or under 5 if that zero is sharp. The strongest peak of energy loss can lie far higher. Over 8 eV ε₁ often grazes zero, so the plasmon can be many eV wide, and another zero could have counted. Its energy hasn't been tested against measurement."], "values": {"unscreened_plasma_energy_of_free_electrons_eV": 3.85, "least_unscreened_plasma_energy_over_polarisations_eV": 1.69, "polarisation_of_plasmon_and_onset": "across c", "lowest_plasmon_eV": 14.95, "interband_onset_eV": null, "reflectance_percent": {"450 nm": 33, "550 nm": 49, "633 nm": 57, "650 nm": 58}, "permittivity_at_633_nm": {"ε1": -2.0, "ε2": 8.4}, "dip_in_reflectance": {"wavelength_nm": 440, "reflectance_percent": 33}, "interband_ε2": {"0.5 eV": 28, "0.75 eV": 41, "1 eV": 40, "1.25 eV": 22, "1.5 eV": 15, "2 eV": 8.3, "3 eV": 8.5, "5 eV": 8.1}, "plasmonic_quality_−ε1/ε2_at_633_nm": 0.24, "colour_CIELAB": {"L*": 76, "a*": 3, "b*": 17, "C*": 17}, "sunlight_absorbed_by_an_opaque_piece_percent": 45, "daylight_through_a_10_nm_film_percent": 47, "width_of_hyperbolic_range_eV": 0.35, "absorption_of_a_small_sphere_in_water_um2_per_um3": {"400 to 700 nm": 25, "700 to 1350 nm": 4.9}, "mean_interband_ε2_from_800_to_2500_nm": 31}, "structure": {"cell": {"a": 3.375, "c": 12.992}, "sites": [["Bi", "1a", 0, 0, 0], ["Sc", "2g", 0, 0, 0.3661], ["Sc", "2h", "1/3", "2/3", 0.1875], ["N", "2i", "2/3", "1/3", 0.2739], ["S", "1d", "1/3", "2/3", 0.5]], "relaxed_in": "r²SCAN", "starting_structure": "a calculated one from the Open Quantum Materials Database"}, "ground_state": {"method": "r²SCAN", "program": "dft", "energy_above_hull_meV_per_atom": 134, "magnetic_order": "none"}, "notes_on_the_results": {"notes": ["The free electrons' plasma energy is 3.85 eV (4.6 across c and 1.7 along c). The plasmon is given for light polarised across c, where the crystal conducts best. That polarisation's ε₁ first rises through zero at 0.72 eV, but with an ε₂ of 58 that is too damped to count as a plasmon. The lowest zero that is sharp, or has little loss, is the plasmon at 14.95 eV.", "Up to 8 eV, the mean ε₂ of the transitions between bands has local peaks of 45 at 0.9 eV, 8.5 at 3.0 eV and 9.6 at 4.9 eV. For light polarised across c, the ε₂ of the transitions between bands is already over 1 at 0.3 eV, the lowest energy that is looked at, so no onset is given. A clear window, in which it stays under 1 just above the plasmon, is looked for only where the plasmon lies under 5 eV.", "At 633 nm, by axis, ε is −8.6 + 7.8i across c and 11 + 9.6i along c. Depending on the polarisation, it reflects 67% across c and 37% along c, a contrast of 30 points.", "Between 0.5 and 5 eV, a small sphere of it in water absorbs with its most prominent peak at 3.32 eV, where its cross-section for each volume is 42 μm² per μm³ and ε is −0.57 + 5.1i for the polarisation that absorbs most. The sphere's plasmon needs ε₁ near −3.5 and a small ε₂.", "From 1.66 eV to 2.01 eV the crystal is hyperbolic: ε₁ is negative for one polarisation and positive for another, and in both larger in size than ε₂. The loss matters least at 1.86 eV, where ε is −11 + 9.0i across c and 10 + 8.5i along c. Its lower end is set by the positive ε₁, and just beyond it ε is 8.7 + 8.8i along c. Its upper end is set by the negative ε₁, and just beyond it ε is −7.5 + 7.5i across c."]}, "run_times": {"this_property": ["r²SCAN single point with independent-particle optics (8 atoms, 676 k-points, 98 bands, k·p interpolation between the k-points): 73 s on 4 vCPUs (Intel Xeon)."]}}